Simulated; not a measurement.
{"material": "amorphous La₀.₉Ti₀.₁O₁.₅₅ on monolayer WSe₂", "family": "amorphous insulators on monolayer channels", "design": {"channel": "WSe2", "host": "La", "guest": "Ti", "share": 0.1, "nitrogen": 0}, "what": "one periodic stack of amorphous La₀.₉Ti₀.₁O₁.₅₅ and monolayer WSe₂, with two interfaces", "formula": "La38Ti4W12H8O69Se24", "method": "A stack is periodic, with one perfect trigonal prismatic sheet of 12 formula units between the two faces of a film of the insulator. The film was melted and quenched alone by the learned potential PET-MAD, with every mass set to 25 u, and four hydrogens on each face, which extra anions balance (two H₂O in an oxide). Restraints kept it within 21 Å, the anions apart, and each hydrogen on an anion near its face. That potential, with D3's dispersion, laid the sheet on the film and set the stack's height. Then r²SCAN+rVV10 relaxed its atoms for up to about eight steps at Γ, and r²SCAN at one other k-point lined up the sheet and the film's middle by the potentials at their atoms. The insulator's edges are medians over 6 cells of the glass alone, which PET-MAD quenched and r²SCAN relaxed. They are from PBE0 with 1/ε∞ of exact exchange, in one snapshot of PET-MAD's zero-point and 300 K vibrations. The sheet is cut from the 2H crystal, as r²SCAN+rVV10 relaxes that. Its edges are the free sheet's in HSE06, each moved as spin–orbit coupling moves r²SCAN's. The code is our DFT code, but for the crystal, the spin–orbit shifts and the glass's ε∞, which are VASP's.", "check_against_measurements": {"summary": "This method failed its check, against 20 barriers for holes by photoemission on MoS₂ and WS₂ of one or more layers. A change of insulator was 1.31 eV off (root mean square), where 0.5 was allowed and predicting no change gives 1.28. The values were 1.0 eV off, and the worst, one each of TiO₂ and ZnO, 2.5 eV. Three changes of channel on silica were 0.95 eV off, against 0.57. Six conduction edges by internal photoemission were from 0.4 eV too low to 1.4 eV too high. These figures are from before hydrogen was tethered to the anions in the melt. The channel's gap, which the barrier for electrons subtracts, is unchecked, as are the density, the permittivity and the bonds.", "properties": {}}, "caveats": ["The barriers rest on the dipoles of the film's faces, which the potential and the assumed amount of hydrogen set, and the standard errors leave that out. The potential feels no long-range field, and nothing keeps a film unpolarised. So a stack's barriers are for the film's middle, between faces whose own can differ by 2 eV. An insulator that is grown on a sheet may meet it quite differently, and its screening of the sheet's gap isn't included.", "A stack has a gap if r²SCAN gives it over 0.3 eV at its one k-point. The others are averaged in, and the mean is unsound if they are the majority.", "By our own rule, a cell is partly crystallised if its cations' strongest Bragg peak is over half a perfect crystal's. Glassy ones have 0.15 to 0.4 of it, and some lie between.", "The hybrid's gaps of these glasses can miss those of real films by about 2 eV either way. Silica's is 9.9 eV against a measured 8.9 (Afanas'ev and Stesmans, 2000).", "The quick quench leaves defects in some films, such as molecules of water, or silicon with under four anions."], "this_stack": {"electron_barrier_ev": 3.285, "hole_barrier_ev": 0.068, "r2scan_gap_at_one_k_point_ev": 1.177}, "mean_of_all_stacks": {"electron_barrier_ev": 3.051, "hole_barrier_ev": 0.302, "percent_with_a_gap": 100.0}, "partly_crystallised": false, "strongest_bragg_peak_of_the_cations": 0.331, "closest_pair_across_without_hydrogen": {"atoms": "Se–O", "angstrom": 2.89}, "hydrogens_on_no_anion": 0, "oxygens_with_two_or_more_hydrogens": 0, "quench_ps": 15.0, "structure_from_learned_potential": {"lattice_angstrom": [[11.424, 0.0, 0.0], [-5.712, 9.894, 0.0], [0.0, 0.0, 25.02]], "sites_fractional": [["W", 0.1764, 0.6611, 0.0628], ["Se", 0.8434, 0.3282, 0.9959], ["Se", 0.8448, 0.3295, 0.1283], ["W", 0.3433, 0.995, 0.0615], ["Se", 0.0103, 0.6609, 0.9952], ["Se", 0.01, 0.6618, 0.1289], ["W", 0.1744, 0.1607, 0.0609], ["Se", 0.8438, 0.8272, 0.9969], ["Se", 0.8462, 0.8281, 0.1289], ["W", 0.3405, 0.4931, 0.063], ["Se", 0.0076, 0.1607, 0.9949], ["Se", 0.0108, 0.1619, 0.1289], ["W", 0.5078, 0.829, 0.064], ["Se", 0.177, 0.4956, 0.9958], ["Se", 0.176, 0.4944, 0.1297], ["W", 0.5104, 0.3281, 0.0618], ["Se", 0.1766, 0.9946, 0.9945], ["Se", 0.178, 0.9973, 0.1268], ["W", 0.6793, 0.6606, 0.0636], ["Se", 0.343, 0.3286, 0.9957], ["Se", 0.3409, 0.3247, 0.1274], ["W", 0.8448, 0.9955, 0.0628], ["Se", 0.5116, 0.6618, 0.0002], ["Se", 0.5099, 0.6611, 0.1295], ["W", 0.6761, 0.1635, 0.0625], ["Se", 0.3424, 0.8265, 0.9963], ["Se", 0.3411, 0.8289, 0.1301], ["W", 0.8437, 0.4954, 0.0624], ["Se", 0.5105, 0.1621, 0.9949], ["Se", 0.5079, 0.1614, 0.1284], ["W", 0.0119, 0.8284, 0.062], ["Se", 0.6777, 0.4954, 0.996], ["Se", 0.6764, 0.4929, 0.1295], ["W", 0.0108, 0.3282, 0.0622], ["Se", 0.6755, 0.9947, 0.9979], ["Se", 0.6768, 0.9962, 0.1284], ["La", 0.5035, 0.6296, 0.619], ["La", 0.7131, 0.6474, 0.8604], ["La", 0.0444, 0.0481, 0.2854], ["La", 0.8037, 0.3072, 0.6531], ["O", 0.2066, 0.7832, 0.585], ["La", 0.6065, 0.5353, 0.4913], ["O", 0.5224, 0.0033, 0.7602], ["O", 0.713, 0.866, 0.8852], ["O", 0.5559, 0.8996, 0.4598], ["La", 0.9484, 0.1557, 0.411], ["O", 0.8168, 0.1788, 0.8122], ["O", 0.9145, 0.5788, 0.6413], ["O", 0.0442, 0.3427, 0.6646], ["O", 0.1413, 0.054, 0.8291], ["La", 0.7165, 0.4699, 0.3752], ["O", 0.3809, 0.0906, 0.3697], ["O", 0.338, 0.6931, 0.6773], ["O", 0.678, 0.2369, 0.575], ["La", 0.1558, 0.9291, 0.6416], ["O", 0.7769, 0.5267, 0.2818], ["O", 0.5381, 0.854, 0.5866], ["O", 0.8966, 0.8027, 0.3101], ["O", 0.9407, 0.3638, 0.3999], ["O", 0.0764, 0.0527, 0.3787], ["O", 0.9336, 0.0447, 0.5774], ["O", 0.7049, 0.4871, 0.8085], ["O", 0.9219, 0.019, 0.7555], ["O", 0.4971, 0.4063, 0.3424], ["O", 0.4356, 0.1889, 0.8051], ["O", 0.0513, 0.5299, 0.2975], ["O", 0.1601, 0.1286, 0.6788], ["O", 0.2807, 0.5038, 0.5859], ["La", 0.1378, 0.5702, 0.6288], ["O", 0.3567, 0.3948, 0.7611], ["O", 0.2241, 0.6799, 0.4713], ["Ti", 0.0259, 0.9277, 0.7646], ["La", 0.4066, 0.6225, 0.751], ["Ti", 0.813, 0.6509, 0.6006], ["O", 0.5385, 0.7193, 0.3069], ["O", 0.8837, 0.9426, 0.4708], ["Ti", 0.3197, 0.931, 0.3359], ["O", 0.4618, 0.6256, 0.4912], ["O", 0.6466, 0.341, 0.4527], ["La", 0.8315, 0.5914, 0.7285], ["La", 0.463, 0.2186, 0.5668], ["O", 0.5152, 0.9556, 0.8727], ["O", 0.1422, 0.7978, 0.3467], ["La", 0.4495, 0.7124, 0.8842], ["O", 0.9204, 0.7784, 0.8031], ["O", 0.9538, 0.8369, 0.6994], ["O", 0.4333, 0.877, 0.3612], ["O", 0.5855, 0.7162, 0.8094], ["La", 0.8785, 0.3053, 0.3045], ["La", 0.1165, 0.5877, 0.3877], ["La", 0.0032, 0.6884, 0.2673], ["O", 0.6848, 0.6586, 0.4115], ["La", 0.491, 0.2452, 0.2805], ["La", 0.6952, 0.956, 0.7923], ["La", 0.0381, 0.6959, 0.5159], ["O", 0.7911, 0.5403, 0.5429], ["O", 0.6104, 0.807, 0.7004], ["O", 0.3326, 0.7181, 0.8151], ["O", 0.7869, 0.1431, 0.4745], ["O", 0.1044, 0.9228, 0.4784], ["O", 0.0487, 0.25, 0.3137], ["La", 0.5943, 0.1062, 0.4157], ["O", 0.2845, 0.5109, 0.3945], ["La", 0.3054, 0.4074, 0.3115], ["O", 0.6361, 0.3176, 0.7048], ["O", 0.7838, 0.925, 0.2438], ["La", 0.3379, 0.946, 0.81], ["La", 0.507, 0.9423, 0.6687], ["La", 0.2868, 0.1442, 0.4434], ["O", 0.155, 0.3613, 0.837], ["La", 0.8248, 0.3513, 0.5022], ["La", 0.6767, 0.2703, 0.7912], ["O", 0.0355, 0.4809, 0.5422], ["O", 0.1933, 0.9373, 0.7442], ["O", 0.6588, 0.2584, 0.3407], ["O", 0.9374, 0.6193, 0.4293], ["O", 0.3959, 0.3397, 0.4986], ["O", 0.4101, 0.3578, 0.6274], ["O", 0.1968, 0.0845, 0.5659], ["O", 0.9604, 0.8127, 0.5802], ["La", 0.5952, 0.9474, 0.2846], ["La", 0.5052, 0.7163, 0.4025], ["O", 0.3957, 0.9862, 0.2709], ["La", 0.399, 0.243, 0.708], ["O", 0.4195, 0.0673, 0.4892], ["O", 0.7477, 0.0627, 0.352], ["O", 0.3966, 0.0708, 0.6419], ["La", 0.2447, 0.4689, 0.494], ["La", 0.7211, 0.9414, 0.5244], ["O", 0.8937, 0.4073, 0.7437], ["O", 0.1278, 0.9156, 0.2392], ["La", 0.9396, 0.8252, 0.4037], ["O", 0.7036, 0.6236, 0.6598], ["O", 0.6867, 0.7013, 0.5632], ["La", 0.3836, 0.8576, 0.5205], ["O", 0.7523, 0.0918, 0.6827], ["O", 0.2722, 0.2057, 0.2803], ["O", 0.6916, 0.1733, 0.2414], ["O", 0.482, 0.5209, 0.8846], ["La", 0.0014, 0.2767, 0.7588], ["Ti", 0.0374, 0.0193, 0.5229], ["La", 0.1675, 0.2614, 0.6121], ["La", 0.6831, 0.671, 0.2666], ["O", 0.4812, 0.4622, 0.2386], ["La", 0.8321, 0.9397, 0.6667], ["La", 0.3433, 0.314, 0.8446], ["O", 0.1066, 0.1882, 0.4887], ["H", 0.2248, 0.9565, 0.2352], ["H", 0.7897, 0.9463, 0.2063], ["H", 0.443, 0.4441, 0.2031], ["H", 0.7065, 0.178, 0.2034], ["H", 0.0729, 0.0337, 0.8558], ["H", 0.7579, 0.9289, 0.9138], ["H", 0.5702, 0.0124, 0.9014], ["H", 0.1014, 0.3578, 0.8674]]}, "structure_after_r2scan": {"lattice_angstrom": [[11.424, 0.0, 0.0], [-5.712, 9.894, 0.0], [0.0, 0.0, 25.02]], "sites_fractional": [["W", 0.2233, 0.6759, 0.0625], ["Se", 0.8908, 0.3446, 0.9942], ["Se", 0.892, 0.3454, 0.1282], ["W", 0.3903, 0.0115, 0.0604], ["Se", 0.0581, 0.6767, 0.9948], ["Se", 0.0563, 0.6776, 0.1284], ["W", 0.2227, 0.1754, 0.0596], ["Se", 0.8914, 0.8434, 0.9942], ["Se", 0.8928, 0.8445, 0.1283], ["W", 0.3902, 0.509, 0.0614], ["Se", 0.0555, 0.1766, 0.9935], ["Se", 0.0575, 0.1761, 0.1276], ["W", 0.5566, 0.8437, 0.0623], ["Se", 0.2246, 0.511, 0.9946], ["Se", 0.2237, 0.5085, 0.1287], ["W", 0.5564, 0.3441, 0.0597], ["Se", 0.2237, 0.0094, 0.9928], ["Se", 0.2249, 0.0118, 0.1271], ["W", 0.7258, 0.6777, 0.0618], ["Se", 0.3894, 0.3442, 0.9929], ["Se", 0.3881, 0.3388, 0.1262], ["W", 0.8907, 0.0097, 0.0608], ["Se", 0.559, 0.677, 0.997], ["Se", 0.5578, 0.6768, 0.1287], ["W", 0.724, 0.1796, 0.0613], ["Se", 0.3884, 0.8421, 0.996], ["Se", 0.3901, 0.8456, 0.1288], ["W", 0.8903, 0.5105, 0.0612], ["Se", 0.5576, 0.1776, 0.9934], ["Se", 0.5547, 0.1786, 0.1271], ["W", 0.0584, 0.8445, 0.0611], ["Se", 0.7249, 0.5118, 0.9938], ["Se", 0.7222, 0.5088, 0.128], ["W", 0.0571, 0.3434, 0.0611], ["Se", 0.7224, 0.0115, 0.9955], ["Se", 0.7248, 0.0116, 0.127], ["La", 0.4888, 0.619, 0.6225], ["La", 0.7094, 0.6496, 0.8576], ["La", 0.0202, 0.0377, 0.2871], ["La", 0.7865, 0.2912, 0.6548], ["O", 0.1898, 0.7734, 0.5866], ["La", 0.5916, 0.5334, 0.4895], ["O", 0.5113, 0.003, 0.7617], ["O", 0.7141, 0.8659, 0.8864], ["O", 0.5396, 0.8954, 0.4623], ["La", 0.9317, 0.152, 0.4117], ["O", 0.8077, 0.17, 0.813], ["O", 0.9011, 0.5702, 0.6397], ["O", 0.0282, 0.3312, 0.6648], ["O", 0.1247, 0.0873, 0.8235], ["La", 0.7063, 0.4513, 0.3784], ["O", 0.3581, 0.0886, 0.3692], ["O", 0.3142, 0.6864, 0.682], ["O", 0.6655, 0.2216, 0.5756], ["La", 0.1431, 0.9227, 0.6408], ["O", 0.7669, 0.5108, 0.2841], ["O", 0.5242, 0.8444, 0.5893], ["O", 0.8838, 0.7941, 0.3122], ["O", 0.9071, 0.359, 0.3968], ["O", 0.0546, 0.0461, 0.3786], ["O", 0.9177, 0.0353, 0.5798], ["O", 0.7032, 0.487, 0.8099], ["O", 0.9019, 0.0064, 0.7534], ["O", 0.4833, 0.4072, 0.3396], ["O", 0.4314, 0.1898, 0.8128], ["O", 0.0421, 0.5254, 0.2962], ["O", 0.1419, 0.1218, 0.6817], ["O", 0.2668, 0.4959, 0.5893], ["La", 0.1201, 0.5594, 0.6303], ["O", 0.3692, 0.4001, 0.7584], ["O", 0.2143, 0.6778, 0.4699], ["Ti", 0.0198, 0.9299, 0.7637], ["La", 0.3731, 0.6107, 0.7562], ["Ti", 0.7969, 0.643, 0.6], ["O", 0.4925, 0.7043, 0.3109], ["O", 0.8647, 0.9321, 0.4732], ["Ti", 0.3007, 0.9284, 0.3364], ["O", 0.4465, 0.6197, 0.4926], ["O", 0.6248, 0.3271, 0.4543], ["La", 0.8248, 0.584, 0.7277], ["La", 0.4536, 0.2137, 0.567], ["O", 0.5128, 0.9611, 0.8787], ["O", 0.1241, 0.7917, 0.3458], ["La", 0.451, 0.719, 0.8868], ["O", 0.9198, 0.7833, 0.805], ["O", 0.9483, 0.8304, 0.7004], ["O", 0.4166, 0.8793, 0.3635], ["O", 0.5637, 0.707, 0.8125], ["La", 0.8594, 0.3018, 0.3029], ["La", 0.0958, 0.5797, 0.3883], ["La", 0.985, 0.682, 0.2684], ["O", 0.6649, 0.6529, 0.4027], ["La", 0.4661, 0.2394, 0.2822], ["La", 0.6812, 0.9483, 0.7887], ["La", 0.0245, 0.6885, 0.5168], ["O", 0.7697, 0.5282, 0.5429], ["O", 0.5877, 0.7923, 0.7027], ["O", 0.3221, 0.7261, 0.8237], ["O", 0.7723, 0.1381, 0.4745], ["O", 0.0867, 0.9135, 0.4791], ["O", 0.0274, 0.2427, 0.313], ["La", 0.574, 0.0961, 0.4173], ["O", 0.2545, 0.4915, 0.3965], ["La", 0.2776, 0.4026, 0.3118], ["O", 0.6259, 0.3113, 0.7066], ["O", 0.7449, 0.885, 0.2452], ["La", 0.3329, 0.9474, 0.8139], ["La", 0.4882, 0.9301, 0.6701], ["La", 0.2677, 0.1371, 0.4466], ["O", 0.1762, 0.4078, 0.8208], ["La", 0.8088, 0.3443, 0.5043], ["La", 0.6722, 0.2676, 0.7928], ["O", 0.0251, 0.473, 0.5405], ["O", 0.1923, 0.949, 0.7473], ["O", 0.6339, 0.2409, 0.3383], ["O", 0.9168, 0.6101, 0.4313], ["O", 0.383, 0.3378, 0.5001], ["O", 0.3981, 0.3452, 0.6289], ["O", 0.1826, 0.0762, 0.5662], ["O", 0.9449, 0.8059, 0.5795], ["La", 0.5764, 0.9391, 0.2875], ["La", 0.4738, 0.7107, 0.4057], ["O", 0.3728, 0.9805, 0.2706], ["La", 0.3862, 0.2292, 0.7086], ["O", 0.4012, 0.0588, 0.4906], ["O", 0.7309, 0.0497, 0.3528], ["O", 0.3844, 0.0615, 0.6409], ["La", 0.2276, 0.4582, 0.4968], ["La", 0.707, 0.9409, 0.5269], ["O", 0.8853, 0.4015, 0.7431], ["O", 0.0975, 0.9083, 0.2293], ["La", 0.9203, 0.8175, 0.4058], ["O", 0.6979, 0.6254, 0.6615], ["O", 0.6711, 0.6925, 0.5646], ["La", 0.3684, 0.851, 0.5236], ["O", 0.7384, 0.0778, 0.6865], ["O", 0.2478, 0.201, 0.2789], ["O", 0.6914, 0.1524, 0.2356], ["O", 0.4815, 0.5227, 0.8933], ["La", 0.9894, 0.2589, 0.7555], ["Ti", 0.0184, 0.007, 0.5245], ["La", 0.1549, 0.2516, 0.6125], ["La", 0.6508, 0.6477, 0.2907], ["O", 0.4657, 0.467, 0.2381], ["La", 0.8124, 0.9185, 0.6656], ["La", 0.3437, 0.3224, 0.8411], ["O", 0.0883, 0.1779, 0.49], ["H", 0.195, 0.9507, 0.2329], ["H", 0.7531, 0.9158, 0.2088], ["H", 0.4363, 0.476, 0.2032], ["H", 0.7146, 0.1668, 0.1983], ["H", 0.0507, 0.0744, 0.8463], ["H", 0.7718, 0.944, 0.9076], ["H", 0.5924, 0.0334, 0.8952], ["H", 0.132, 0.4346, 0.847]]}, "definitions": "The barrier for holes is the channel's valence edge less the insulator's, and that for electrons is the insulator's conduction edge less the channel's. By our own rule, the glass's valence edge passes over one filled level for every 20 anions, which in oxides usually puts it 0.2 to 0.7 eV under the highest, and with nitrogen can put it further. Its conduction edge passes over up to as many empty levels that are spread over fewer than ten atoms.", "run_times": ["r²SCAN and HSE06 on the channel in our DFT code, 2 runs (3 to 12 atoms): 24 to 45 s each on 16 vCPUs (AMD EPYC, Intel Xeon).", "melt, quench and vibrations of the glass with PET-MAD, 6 runs (92 atoms): 1,781 to 1,910 s each on 4 vCPUs (AMD EPYC).", "r²SCAN relaxation of the glass in our DFT code, 6 runs (92 atoms): 167 to 620 s each on 16 vCPUs (AMD EPYC).", "levels of the glass in our DFT code, once with HSE06 and twice with dielectric-dependent PBE0, 6 runs (92 atoms): 241 to 458 s each on 16 vCPUs (AMD EPYC, Intel Xeon).", "melt and quench of the film with PET-MAD, 16 runs (119 atoms): 1,855 to 2,255 s each on 4 vCPUs (AMD EPYC).", "relaxation of the sheet on the film with PET-MAD and D3, 16 runs (155 atoms): 254 to 680 s each on 4 vCPUs (AMD EPYC).", "r²SCAN+rVV10 relaxation of the stack in our DFT code, 15 runs (155 atoms): 105 to 240 s each on 16 vCPUs (AMD EPYC, Intel Xeon).", "r²SCAN+rVV10 relaxation of the stack in our DFT code, with no result as it stopped with an error, 2 runs: 330 to 452 s each on 16 vCPUs (AMD EPYC)."]}